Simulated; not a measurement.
{"material": "amorphous In₅₆Zn₂₃Sn₂₁ oxide", "family": "amorphous oxide semiconductors", "design": {"base": "In", "second": "Zn", "second_percent": 23, "third": "Sn", "third_percent": 21, "fourth": null, "fourth_percent": 0}, "nominal_atomic_percent": {"In": 22.49, "O": 59.84, "Sn": 8.43, "Zn": 9.24}, "method": "One cell of this glass, which learned potentials quenched from the melt and DFT then relaxed. One cell's values scatter about the glass's. Springs kept the hot anions from pairing. So fast a quench leaves more disorder than a real glass has, and the composition may really crystallise or unmix. VASP then calculated the cells in r²SCAN+rVV10 at one k-point, without spin. A cell counts as relaxed if no force is over 0.15 eV/Å. A learned potential proposes how the ions follow a strain or a field, and directions in which it slides are pinned. That can leave one cell's modulus a fifth too high. The moduli are Voigt's averages, an upper bound. Neighbours are counted within 1.32 times the cation's usual distance to its three nearest anions, and their means are over the cations. The mean bond length averages each kind of bond's median. The formation energy is from the elements' crystals and molecules, whose runs had their own cutoff and k-meshes, with no correction. The electrons' responses are plain r²SCAN's. The spectrum is of independent electrons on a finer mesh, with the empty bands raised by HSE06's shift. Tauc's line is fitted where α is 30,000 to 200,000 per cm, and no gap is given where it ends well below the cells' lowest transitions. The index is at 633 nm, from ε∞ in a finite field, with that spectrum's dispersion.", "check_against_measurements": {"summary": "Against measurements on dense films and bulk glasses of oxides and oxynitrides, this method's mean error, and its root-mean-square error in a change, were: density 1% low and 5% (45 cases); Young's modulus 18% low and 21% (29 cases); index 1% high and 3% (34 cases); dielectric constant κ 3% low and 37% (76 cases); Tauc gap 13% low and 23% (31 cases, and 1 with no value). Over amorphous materials of all sorts, they were 1% high and 2% for 50 bond lengths, and 1% high and 13% for 53 coordination numbers. No formation energy or thermal conductivity was compared.", "properties": {"density": {"bar": "met", "least_change_taken_as_resolved": "12%"}, "Young's modulus": {"bar": "missed, with an error in a change of 21% (23% among films), against a bar of 11% and 64% for predicting no change", "least_change_taken_as_resolved": "26%"}, "refractive index": {"bar": "missed, with an error in a change of 4.1% among films, against a bar of 3.5% and 19% for predicting no change", "least_change_taken_as_resolved": "7%"}, "dielectric constant κ": {"bar": "missed, with an error in a change of 37% (45% among films), against a bar of 15% and 90% for predicting no change", "least_change_taken_as_resolved": "57%"}, "mean bond length": {"bar": "missed, with an error in a change of 2.7% among films, against a bar of 2% and 22% for predicting no change", "least_change_taken_as_resolved": "4%"}, "mean coordination number": {"bar": "missed, with an error in a change of 13% (15% among films), against a bar of 10% and 69% for predicting no change", "least_change_taken_as_resolved": "17%"}}}, "atoms_in_the_cell": {"In": 22, "O": 60, "Sn": 9, "Zn": 9}, "density_g_per_cm3": 6.631, "youngs_modulus_gpa": 99.915, "mean_coordination": 5.5, "mean_bond_length_angstrom": 2.118, "formation_energy_ev_per_atom": -1.736, "bulk_modulus_gpa": 80.355, "shear_modulus_gpa": 38.644, "failures": [], "structure_from_the_learned_potential": {"cubic_cell_side_angstrom": 10.905, "positions_angstrom": {"In": [[9.057, 2.775, 6.692], [1.498, 1.861, 6.85], [5.349, 10.086, 5.326], [5.38, 10.209, 10.645], [3.364, 1.542, 9.333], [3.561, 3.263, 1.241], [8.077, 7.972, 6.251], [0.115, 7.252, 5.188], [0.196, 1.134, 3.756], [2.418, 8.339, 10.65], [8.457, 5.465, 0.999], [8.361, 10.564, 4.093], [6.56, 2.778, 3.445], [2.45, 9.058, 3.627], [1.245, 5.425, 0.736], [3.034, 4.862, 8.983], [10.634, 7.138, 8.996], [2.391, 9.564, 7.53], [5.14, 7.881, 8.295], [10.41, 3.799, 9.399], [8.497, 0.503, 0.954], [0.98, 4.285, 4.089]], "O": [[9.575, 0.983, 5.321], [3.557, 6.492, 7.788], [9.08, 7.627, 1.819], [0.919, 5.403, 9.195], [7.81, 1.976, 8.055], [0.664, 10.847, 7.413], [9.457, 9.042, 5.107], [2.269, 4.777, 2.483], [7.007, 9.75, 1.068], [9.17, 10.303, 8.296], [7.435, 4.225, 10.412], [7.549, 1.099, 2.812], [10.375, 5.82, 3.636], [3.136, 6.252, 10.727], [10.179, 3.869, 5.416], [5.801, 6.501, 9.734], [9.779, 9.721, 0.035], [9.936, 7.315, 7.036], [3.728, 7.429, 3.863], [9.943, 10.608, 2.567], [4.098, 0.786, 0.275], [10.765, 2.352, 7.998], [0.565, 7.35, 0.363], [7.754, 6.453, 4.744], [0.955, 8.862, 9.085], [4.996, 1.309, 5.216], [10.025, 1.553, 10.706], [4.483, 3.34, 10.151], [1.881, 8.367, 5.885], [1.833, 3.445, 10.886], [4.481, 8.452, 0.945], [1.994, 2.553, 4.946], [4.521, 5.256, 5.21], [7.371, 3.614, 5.254], [4.606, 2.567, 2.923], [1.785, 9.489, 1.445], [6.838, 6.84, 1.414], [3.737, 9.214, 9.266], [8.695, 6.821, 9.929], [6.753, 6.778, 7.28], [9.002, 4.6, 8.054], [10.673, 2.899, 2.856], [7.86, 4.257, 2.626], [1.641, 0.553, 10.024], [6.546, 9.311, 9.15], [2.182, 1.682, 2.246], [7.149, 10.115, 6.431], [10.228, 4.499, 0.48], [6.087, 4.213, 7.967], [5.401, 1.242, 8.423], [1.627, 5.744, 5.461], [3.161, 0.598, 7.302], [4.863, 4.92, 1.772], [6.763, 9.119, 3.939], [4.228, 10.321, 3.462], [4.41, 8.659, 6.463], [7.027, 1.005, 10.357], [3.024, 3.104, 7.828], [1.815, 0.013, 4.441], [0.637, 8.178, 3.38]], "Sn": [[3.35, 1.319, 3.905], [10.7, 8.788, 1.692], [3.302, 6.81, 5.805], [5.033, 6.507, 0.642], [6.378, 2.784, 9.445], [7.425, 5.576, 8.827], [8.822, 4.794, 4.285], [7.277, 0.077, 8.297], [10.756, 10.86, 9.422]], "Zn": [[10.045, 10.286, 6.472], [2.324, 0.319, 0.932], [0.276, 2.617, 1.035], [8.025, 8.333, 0.155], [6.146, 4.993, 6.129], [7.631, 7.503, 3.122], [4.53, 2.103, 6.868], [5.566, 9.299, 2.392], [3.945, 5.514, 3.357]]}}, "structure_relaxed_by_dft": {"cubic_cell_side_angstrom": 10.88, "positions_angstrom": {"In": [[9.04, 2.758, 6.675], [1.498, 1.849, 6.812], [5.326, 10.093, 5.334], [5.365, 10.193, 10.652], [3.363, 1.524, 9.288], [3.549, 3.239, 1.216], [8.048, 7.955, 6.232], [0.107, 7.231, 5.177], [0.184, 1.125, 3.735], [2.414, 8.328, 10.626], [8.435, 5.453, 1.006], [8.329, 10.534, 4.078], [6.519, 2.762, 3.468], [2.436, 9.044, 3.627], [1.24, 5.413, 0.732], [3.026, 4.851, 8.948], [10.606, 7.128, 8.979], [2.387, 9.542, 7.505], [5.133, 7.876, 8.284], [10.403, 3.781, 9.376], [8.473, 0.5, 0.958], [0.993, 4.275, 4.081]], "O": [[9.545, 0.981, 5.307], [3.554, 6.485, 7.767], [9.044, 7.613, 1.817], [0.919, 5.393, 9.16], [7.806, 1.968, 8.058], [0.666, 10.821, 7.392], [9.426, 9.019, 5.082], [2.27, 4.755, 2.463], [6.982, 9.73, 1.101], [9.149, 10.276, 8.268], [7.41, 4.216, 10.397], [7.522, 1.1, 2.812], [10.356, 5.799, 3.605], [3.124, 6.24, 10.694], [10.189, 3.87, 5.432], [5.784, 6.484, 9.713], [9.75, 9.698, 0.021], [9.906, 7.303, 7.022], [3.731, 7.416, 3.831], [9.914, 10.583, 2.554], [4.084, 0.811, 0.288], [10.746, 2.327, 7.986], [0.559, 7.333, 0.362], [7.744, 6.402, 4.75], [0.966, 8.838, 9.059], [5.027, 1.347, 5.182], [10.001, 1.553, 10.683], [4.469, 3.342, 10.11], [1.88, 8.353, 5.856], [1.818, 3.424, 10.843], [4.454, 8.433, 0.948], [2.043, 2.581, 4.939], [4.528, 5.243, 5.192], [7.374, 3.582, 5.255], [4.586, 2.552, 2.893], [1.772, 9.474, 1.445], [6.807, 6.825, 1.424], [3.743, 9.219, 9.248], [8.67, 6.802, 9.908], [6.734, 6.763, 7.266], [8.983, 4.583, 8.041], [10.618, 2.907, 2.875], [7.82, 4.233, 2.62], [1.65, 0.541, 9.984], [6.552, 9.277, 9.169], [2.138, 1.683, 2.248], [7.116, 10.084, 6.44], [10.202, 4.491, 0.477], [6.072, 4.193, 7.936], [5.389, 1.231, 8.396], [1.637, 5.738, 5.441], [3.179, 0.587, 7.236], [4.859, 4.883, 1.752], [6.737, 9.081, 3.964], [4.21, 10.308, 3.471], [4.409, 8.634, 6.445], [7.003, 1.001, 10.351], [3.015, 3.101, 7.791], [1.801, 0.026, 4.454], [0.629, 8.155, 3.372]], "Sn": [[3.34, 1.326, 3.897], [10.668, 8.764, 1.683], [3.312, 6.801, 5.782], [5.012, 6.484, 0.642], [6.365, 2.776, 9.423], [7.407, 5.56, 8.809], [8.823, 4.745, 4.262], [7.26, 0.072, 8.294], [10.728, 10.846, 9.392]], "Zn": [[10.03, 10.25, 6.448], [2.302, 0.331, 0.927], [0.262, 2.622, 1.052], [7.987, 8.327, 0.142], [6.171, 5.014, 6.097], [7.599, 7.463, 3.128], [4.539, 2.157, 6.831], [5.533, 9.24, 2.417], [3.95, 5.488, 3.341]]}}, "run_times": ["melt and quench on the learned potential PET-MAD-S 1.6 (with VASP's single points, to correct its pressure), 6 runs (97 to 100 atoms): 3,061 to 6,660 s each on 16 vCPUs (AMD EPYC, Intel Xeon).", "r²SCAN+rVV10 relaxation in VASP, 6 runs (97 to 100 atoms): 738 to 4,031 s each on 16 vCPUs (AMD EPYC, Intel Xeon).", "r²SCAN response to a field in VASP, 4 runs (97 to 100 atoms): 1,605 to 4,028 s each on 16 vCPUs (AMD EPYC, Intel Xeon).", "r²SCAN+rVV10 force constants in VASP, 4 runs (97 to 100 atoms): 1,642 to 2,267 s each on 16 vCPUs (AMD EPYC, Intel Xeon).", "r²SCAN+rVV10 elastic constants in VASP, 6 runs (97 to 100 atoms): 2,150 to 4,998 s each on 16 vCPUs (AMD EPYC, Intel Xeon).", "HSE06 levels in VASP, 4 runs (97 to 100 atoms): 225 to 412 s each on 16 vCPUs (AMD EPYC, Intel Xeon).", "r²SCAN optical spectrum in VASP, 4 runs (97 to 100 atoms): 1,457 to 2,677 s each on 16 vCPUs (AMD EPYC)."]}